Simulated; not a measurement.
{"formula": "Sc3Mg2Cu", "space_group": "P4/mmm", "property": "magnetic ground state among collinear orders", "method": {"name": "r²SCAN", "program": "dft", "known_error": "On metals with no moment on V to Ni or in an f shell in our tests, it told rightly whether a magnet has a net moment or is an antiferromagnet in 4 of 7, gave moments to 7 of 18 that have no magnetic order, and made weak magnets' moments several times too large. Its competing phases and elements may have used any of our builds. Put on one zero, their energies agreed within 0.13 meV per atom in nine of ten, but about one magnetic run in fifty ended in another state."}, "values": {"magnetic_order": "none", "kind_of_order_is_decided_in_this_method": true, "net_moment_μB_per_formula_unit": 0.0}, "structure": {"cell": {"a": 3.25, "c": 12.134}, "sites": [["Sc", "1a", 0, 0, 0], ["Sc", "2g", 0, 0, 0.3709], ["Mg", "2h", 0.5, 0.5, 0.1829], ["Cu", "1d", 0.5, 0.5, 0.5]], "relaxed_in": "r²SCAN", "starting_structure": "a calculated one from the Alexandria database"}, "ground_state": {"method": "r²SCAN", "program": "dft", "energy_above_hull_meV_per_atom": 14}, "notes_on_the_results": {"notes": ["No lower state came from starting with parallel or opposed spins."]}}